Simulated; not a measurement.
{"formula": "LuVO4", "space_group": "I4_1/amd", "property": "Bader charges", "method": {"name": "r²SCAN, with Bader's analysis of the density", "program": "our DFT code", "known_error": "In our tests on over 100 crystals, our DFT code's and VASP's mean charges of an element differed by 0.01 e in the median, and by about 0.3 e at most, in perchlorates, where our DFT code's match a calculation with all the electrons."}, "notes": ["A Bader charge is not an oxidation state: in a salt it's usually smaller, and in an alloy it also counts how the atoms share the space.", "Our own script averages the atoms' charges, and gives any maximum of the density on a bond between two like atoms of a non-metal or metalloid to those atoms.", "The remaining notes are on the crystal's structure and ground state.", "In our tests on thirteen oxides of pentavalent V, the gap in r²SCAN was from 13% narrower than the measured one to 30% wider, and more often wider."], "structure": {"origin_choice": 2, "cell": {"a": 7.017, "c": 6.214}, "sites": [["Lu", "4a", 0, 0.75, 0.125], ["V", "4b", 0, 0.25, 0.375], ["O", "16h", 0, 0.0632, 0.1995]], "relaxed_in": "r²SCAN", "starting_structure": "a measured one from the Crystallography Open Database"}, "values": {"mean_charges_e": {"Lu": 2.29, "V": 2.27, "O": -1.14}, "mean_basin_volumes_Å3": {"Lu": 11.4, "V": 7.4, "O": 14.4}}, "ground_state": {"method": "r²SCAN", "program": "our DFT code", "energy_above_hull_meV_per_atom": 0, "magnetic_order": "none"}, "run_times": {"this_property": ["Our DFT code, r²SCAN single point with Bader charges (12 atoms, 256 k-points): 15 s on 4 vCPUs (Intel Xeon)."]}}